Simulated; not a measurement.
{"formula": "InS", "space_group": "Pnnm", "property": "self-trapping of a carrier as a small polaron", "of": {"carrier": "hole"}, "method": {"name": "r²SCAN supercell at one k-point, searched from several distortions in PBEsol, with the carrier's self-interaction avoided by taking its energy from an orbital of the distorted, neutral cell and its forces from a run with a twentieth of it, and corrected for the cell's size", "program": "VASP 6.6.1, with our DFT code for the permittivities, and pydefect 0.10.1 for the correction", "known_error": "In 34 cases in oxides and halides, of which only three were free holes, it agreed with measurement on whether a carrier traps itself."}, "notes": ["A starting distortion around a single atom was calculated for S and In.", "The remaining notes are on the crystal's structure and ground state.", "The gap in r²SCAN is typically 20 to 30% too narrow, by our tests."], "caution": "Some of these results are doubtful; see the notes after them.", "structure": {"cell": {"a": 4.703, "b": 10.658, "c": 3.964}, "sites": [["In", "4g", 0.124, 0.1194, 0], ["S", "4g", 0.0417, 0.6552, 0]], "relaxed_in": "r²SCAN", "starting_structure": "a measured one from the Crystallography Open Database"}, "values": {"trapping_energy_eV": 0.0}, "ground_state": {"method": "r²SCAN", "program": "our DFT code", "energy_above_hull_meV_per_atom": 0, "magnetic_order": "none"}, "notes_on_the_results": {"notes": ["The supercell has 48 atoms, and its images lie 10.2 Å apart. In that cell, at one mean-value k-point, away from Γ, VASP relaxed five starting distortions with PBEsol, in which none bound the hole, and then the likeliest that hadn't stayed localised with r²SCAN. In r²SCAN, at that k-point, the undistorted cell's highest filled orbital is 66% on S and 34% on In, counting only what lies within spheres about the atoms.", "No self-trapped hole was found. Held on a bonded pair of In that were 2.78 Å apart, it costs 0.3 eV more than a free one in PBEsol. From the likeliest other starting structure it spread too far to count as localised in both functionals, even when the forces that it exerts on the atoms were artificially increased. So the trapping energy is given as 0. A large polaron, wider than the cell, isn't ruled out.", "Another form of this crystal is 5 meV per atom lower, so this one may be unstable to a distortion that this supercell can't hold.", "The remaining notes are on the crystal's structure and ground state.", "Its volume ends 7% larger than in the measured structure from which it began, which is beyond the usual error."]}, "run_times": {"this_property": ["Our DFT code, r²SCAN single point (8 atoms, 48 k-points): 4 s on 4 vCPUs (AMD EPYC).", "Our DFT code, r²SCAN DFPT Γ-point phonons, permittivity and Born charges with their ground state (8 atoms, 80 k-points, further k-points of its own for the field's response): 22 s on 16 vCPUs (AMD EPYC).", "pydefect, finite-size charge corrections: 4 s on 4 vCPUs (AMD EPYC)."]}}